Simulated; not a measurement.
{"subject": "Diffusion of one Mo adatom on bare monoclinic ZrO₂(-111)", "series": ["Adatoms on bare monoclinic ZrO₂(-111), in which the adatom changes", "Mo adatoms on bare faces of compounds and semiconductors, in which the substrate changes"], "substrate": "The cell has Zr₃₆O₇₂ and one adatom, in 11.97 × 12.18 Å at 114°, and is 24.3 Å high. The slab was cut from the bulk crystal, with 3 trilayers, of which the lowest is held. Its back is bare. Its lattice constants are r²SCAN+rVV10's. The clean slab was relaxed in each semilocal method, also from one random shake, which found nothing lower by over 0.02 eV.", "method": {"r²SCAN+rVV10": "Plane-wave PAW in the DFT code, with a cutoff of 570 eV (the middle of a smooth one), 2 × 2 k-points centred on Γ, Gaussian smearing of 0.01 eV extrapolated to zero, and a dipole correction. Spin is collinear, with a free moment. Each site and saddle is converged to 0.03 eV/Å on DFT's own forces, and each saddle's DFT curvature along its path is negative or nearly zero, unless a doubt says otherwise. Forces had an SCF tolerance of 1e-6 eV an atom, which is looser than the default. Each energy had the default, and the program's search for lower electronic states.", "rev-vdW-DF2": "Converged in the same way in the same cell, with a cutoff of 510 eV. r²SCAN+rVV10's points didn't give its barriers, so it had a search of its own, from those paths.", "PBEsol": "Converged in the same way in the same cell, with a cutoff of 510 eV. Its points began at r²SCAN+rVV10's, and it had no search of its own for other sites or paths.", "HSE06+D3(BJ)": "Single points on r²SCAN+rVV10's structures, at 510 eV, with the search for lower electronic states. D3 has its published weights, under which its coefficients can jump along a path, so the barriers are HSE06's without it. Only each route's highest saddle was repeated.", "search": "The learned potential PET-MAD-S v1.6.0, corrected to this case's 492 r²SCAN+rVV10 points, proposed the structures. From 30 unlike places it found 24 sites and traced 51 paths between sites. Exchange with the surface's atoms isn't covered. Every energy here is DFT's, but which sites a saddle joins, and the stability of each point in other directions, rest on that corrected potential. Routes that stop at a minimum beneath the surface weren't sought.", "left_out": "The energies have no zero-point or thermal part, and no spin–orbit coupling. The cell is neutral, and the surface has no defects but those named."}, "known_errors": ["Against 87 measured barriers on flat faces, mostly of metals, r²SCAN+rVV10's median error is 26% (0.08 eV), more often too high than too low, which misses our mark of 20%. Between cases that share an adatom or a substrate and differ by over 0.1 eV, it has the right order in 169 of 186 pairs, with a mean error of 47% of the mean difference. The measurements have errors too, and those of different laboratories sometimes differ severalfold. Only 9 of them aren't on metals (Ge(001), Si(001), TiO2(110), graphene), and there the median error is 31% (0.09 eV), or 26% in PBEsol.", "Against 26 measured adsorption energies of metal atoms, nearly all on metals, r²SCAN+rVV10's median error is 26% (0.53 eV; always guessing the measured median gives 15%), and it binds too strongly in 21. That misses our mark of 10%.", "A harder search from other starts, begun on another potential, was made for 19 random cases of this sort (4 slower ones, on the less symmetric faces above all, had not ended, and may do worse). It changed 1 of 18 barriers by over 0.03 eV (+0.12 eV), and 3 more had a value in only one of the searches. Rearranged structures are only met by chance, and it met one over 0.1 eV below the usual search's lowest in 4 of those cases. In one its lowest site was 0.1 eV (3%) lower.", "Thicker or wider slabs of this sort weren't tried with an adatom."], "meanings": "An adsorption energy is from the clean slab and the free atom, and is negative where the atom binds. A barrier for hopping is the highest saddle on the lowest route that was found from the adatom's lowest site to a copy of it, less that site's energy. A structure counts as rearranged, and not as a site, if an atom of the slab has left its place, or if the adatom lies over 2 Å below where it would touch the slab from above (by covalent radii).", "doubts": ["Some of these results are doubtful; see the notes after them."], "energies_eV": {"adsorption energy": {"r²SCAN+rVV10": -1.281, "rev-vdW-DF2": -1.917, "PBEsol": -2.147, "HSE06+D3(BJ)": -1.333}, "adsorption energy in the rearranged structure": {"r²SCAN+rVV10": -2.218}}, "not_found": ["rev-vdW-DF2 has no barrier for hopping in the easiest direction, as its search ended with no route whose site and highest saddle it had both matched to converged ones.", "The barrier for hopping in the easiest direction isn't given in r²SCAN+rVV10, PBEsol and HSE06, as r²SCAN+rVV10's lowest route runs below the site from which it starts, by 0.35 eV on the corrected potential, so the atom may be trapped on the way. That route's top lies 0.58, 1.12 and 0.29 eV above the site.", "The barrier for hopping in any other direction isn't given in r²SCAN+rVV10, PBEsol and HSE06, as r²SCAN+rVV10's lowest route runs below the site from which it starts, by 0.33 eV on the corrected potential, so the atom may be trapped on the way. That route's top lies 0.73, 1.66 and 0.40 eV above the site."], "agreement_between_methods": ["The adsorption energy spans 0.866 eV among these 4 methods, or 52% of their mean size.", "They agree on the sign of each energy that more than one of them gives."], "sites_and_saddles_in_r²SCAN+rVV10": {"lowest site": {"nearest_neighbours_A": "1 O at 2.02, 1 O at 2.07, 1 O at 2.53, 1 Zr at 2.66, 1 Zr at 2.85, 1 Zr at 2.91", "height_over_the_clean_slab's_outermost_atom_A": 0.42, "most_displaced_atom_of_the_slab": "O, by 0.53 Å", "adatom's_Bader_charge_e": 0.52, "adatom's_Hirshfeld_moment_muB": 1.76, "cell's_moment_muB": 2.0, "highest_filled_and_lowest_empty_level_at_the_sampled_k_points_from_the_vacuum_eV": {"r²SCAN+rVV10": [-4.02, -2.95], "HSE06+D3(BJ)": [-4.34, -2.48]}, "atoms_around_the_adatom_A": "Mo 0.00 0.00 0.00; O 0.15 1.99 -0.34; O -0.04 -0.07 -2.06; O -0.58 -2.26 -0.98; Zr -2.04 -0.71 -1.56; Zr 1.45 1.47 -1.96; Zr 1.28 -1.90 -1.80; O -2.60 1.43 -0.94; O 2.52 -0.35 -2.59; O 3.25 1.47 -0.88; Zr -1.34 3.21 -1.35; O -0.30 2.60 -2.91; O -3.15 -2.34 -0.90; O 3.22 -2.38 -1.01"}, "saddle of the hop in the easiest direction, whose barrier isn't given": {"energy_over_the_lowest_site_eV": 0.576, "nearest_neighbours_A": "1 O at 2.06, 1 Zr at 2.82, 1 O at 3.06, 1 O at 3.08, 1 Zr at 3.15", "height_over_the_clean_slab's_outermost_atom_A": 1.04, "most_displaced_atom_of_the_slab": "O, by 0.30 Å", "adatom's_Bader_charge_e": 0.33, "adatom's_Hirshfeld_moment_muB": 3.65, "cell's_moment_muB": 4.0, "highest_filled_and_lowest_empty_level_at_the_sampled_k_points_from_the_vacuum_eV": {"r²SCAN+rVV10": [-3.98, -2.65], "HSE06+D3(BJ)": [-4.13, -2.22]}, "adatom's_rough_share_of_the_motion_along_the_path": 0.85, "atoms_around_the_adatom_A": "Mo 0.00 0.00 0.00; O 1.26 0.79 -1.43; Zr -0.76 1.27 -2.40; O -2.30 -1.74 -1.02; O -0.22 -0.76 -2.98; Zr 1.84 -1.30 -2.21; O 0.60 -2.82 -1.48; O -2.73 0.69 -2.24; Zr -1.28 -2.69 -2.48; Zr 2.43 2.75 -1.92; O -1.88 3.05 -2.15"}, "saddle of the hop in another direction, whose barrier isn't given": {"energy_over_the_lowest_site_eV": 0.726, "nearest_neighbours_A": "1 O at 2.47, 1 O at 3.24, 1 Zr at 3.30, 1 Zr at 3.52", "height_over_the_clean_slab's_outermost_atom_A": 1.87, "most_displaced_atom_of_the_slab": "O, by 0.04 Å", "adatom's_Bader_charge_e": 0.13, "adatom's_Hirshfeld_moment_muB": 5.42, "cell's_moment_muB": 6.0, "highest_filled_and_lowest_empty_level_at_the_sampled_k_points_from_the_vacuum_eV": {"r²SCAN+rVV10": [-4.2, -2.9], "HSE06+D3(BJ)": [-4.37, -2.56]}, "adatom's_rough_share_of_the_motion_along_the_path": 0.95, "atoms_around_the_adatom_A": "Mo 0.00 0.00 0.00; O -0.90 -0.26 -2.29; O 1.56 -0.47 -2.80; Zr 0.33 1.32 -3.00; Zr 0.28 -2.18 -2.76; O 1.82 -3.05 -1.87; O -0.28 3.38 -2.41"}, "other site 1": {"energy_over_the_lowest_site_eV": 0.153, "nearest_neighbours_A": "1 O at 1.99, 1 O at 2.00, 1 O at 2.67, 1 Zr at 2.77, 1 Zr at 2.91, 1 Zr at 3.05", "height_over_the_clean_slab's_outermost_atom_A": 0.67, "most_displaced_atom_of_the_slab": "O, by 1.20 Å, with its neighbours 1 Mo at 2.00, 1 Zr at 2.03, 1 Zr at 2.25 Å", "adatom's_Bader_charge_e": 0.5, "adatom's_Hirshfeld_moment_muB": 1.88, "cell's_moment_muB": 2.0, "highest_filled_and_lowest_empty_level_at_the_sampled_k_points_from_the_vacuum_eV": {"r²SCAN+rVV10": [-4.09, -2.7]}, "atoms_around_the_adatom_A": "Mo 0.00 0.00 0.00; O -0.04 1.89 -0.63; O -0.37 -1.80 -0.80; O -0.13 -0.08 -2.66; Zr -2.01 -0.62 -1.81; Zr 1.28 1.38 -2.22; Zr 1.21 -1.88 -2.08; O -2.71 1.41 -1.22; O 3.14 1.39 -1.14; O 2.46 -0.40 -2.86; Zr -1.48 3.19 -1.63; O -3.05 -2.42 -1.27; O 3.12 -2.41 -1.26; O -0.42 2.63 -3.18"}, "rearranged structure": {"energy_over_the_lowest_site_eV": -0.937, "nearest_neighbours_A": "1 O at 1.83, 1 O at 1.94, 1 Zr at 2.63, 1 Zr at 2.92", "height_over_the_clean_slab's_outermost_atom_A": 0.59, "most_displaced_atom_of_the_slab": "O, by 1.65 Å, with its neighbours 1 Mo at 1.83, 1 Zr at 2.05 Å", "adatom's_Bader_charge_e": 0.5, "adatom's_Hirshfeld_moment_muB": 0.0, "highest_filled_and_lowest_empty_level_at_the_sampled_k_points_from_the_vacuum_eV": {"r²SCAN+rVV10": [-4.68, -3.03]}, "atoms_around_the_adatom_A": "Mo 0.00 0.00 0.00; O -1.82 0.14 0.05; O 1.76 0.62 -0.53; Zr 0.47 1.97 -1.68; Zr -0.06 -2.36 -1.71; O 1.96 -1.70 -1.85; Zr -2.63 0.27 -1.83; O -1.38 1.79 -2.69; O -2.07 -1.70 -2.43; O 1.56 1.04 -3.12; Zr 3.15 -0.04 -2.10; O -0.64 3.74 -1.10; O 1.88 3.50 -1.35"}}, "in_the_other_searches": {"rev-vdW-DF2": {"lowest site": {"nearest_neighbours_A": "1 O at 2.01, 1 O at 2.07, 1 O at 2.46, 1 Zr at 2.66, 1 Zr at 2.83, 1 Zr at 2.90", "size_of_the_adatom's_moment_muB": 1.63}}}, "clean_surface": {"band_edges_on_a_Γ_centred_2x2_mesh_from_the_vacuum_eV": {"r²SCAN+rVV10": [-6.85, -2.73], "HSE06+D3(BJ)": [-7.54, -2.34]}, "the_same_at_the_k_points_of_the_adatom's_runs,_which_can_miss_the_edges": {"r²SCAN+rVV10": [-6.85, -2.73], "HSE06+D3(BJ)": [-7.54, -2.34]}}, "free_atom": {"moment_muB": {"r²SCAN+rVV10": 6.0, "rev-vdW-DF2": 6.0, "PBEsol": 6.0, "HSE06+D3(BJ)": 6.0}}, "notes_on_the_results": {"doubts": ["The search in r²SCAN+rVV10 ended with a site or path that DFT hadn't converged and that might change a barrier.", "The search in rev-vdW-DF2 stopped at its limit of paths or time, with rival routes untraced, so a barrier may be too high.", "r²SCAN+rVV10 converged on a lower minimum than the one given, which the search's last paths don't include, so it may have missed a lower site.", "The search met a structure in which the atom has gone beneath the surface, or displaced or reacted with its atoms, and which is 0.94 eV lower in r²SCAN+rVV10 and 1.24 eV lower in rev-vdW-DF2. So any barriers are those of a metastable adatom, and the barrier to that structure, which wasn't calculated, may be lower.", "In r²SCAN+rVV10 a path between sites that is lower than the hop leads down into a rearranged structure, on the corrected potential. It wasn't counted as a hop, so the atom may well sink or react before it hops, and no rates are given.", "In r²SCAN+rVV10, PBEsol and HSE06+D3(BJ) the spin differs between a site and its saddle. The barrier assumes that it changes freely, and a crossing of the two states elsewhere on the path could lie higher."]}, "run_times": ["r²SCAN+rVV10 relaxation of a clean slab (108 atoms): 218 s on 16 vCPUs (AMD EPYC).", "search for sites and paths on the learned potential PET-MAD-S v1.6.0 (109 atoms): 3,216 s on 16 vCPUs (AMD EPYC).", "r²SCAN+rVV10 single points that steer the search in the DFT code, 52 runs (109 atoms): 153 to 1,548 s each on 16 vCPUs (AMD EPYC, AMD EPYC 9755, Intel Xeon, Intel Xeon 6975P-C).", "search for sites and paths on the learned potential PET-MAD-S v1.6.0, corrected to the DFT points so far, 14 runs (109 atoms): 6,875 to 20,207 s each on 16 vCPUs (AMD EPYC, Intel Xeon).", "r²SCAN+rVV10 points that settle a minimum, and its search for lower states, in the DFT code, 7 runs (109 atoms): 1,153 to 2,397 s each on 16 vCPUs (AMD EPYC, AMD EPYC 9755, Intel Xeon).", "r²SCAN+rVV10 points that settle a saddle, and its search for lower states, in the DFT code, 21 runs (109 atoms): 710 to 8,321 s each on 16 vCPUs (AMD EPYC, AMD EPYC 9755, Intel Xeon, Intel Xeon 6975P-C).", "r²SCAN+rVV10 single points that steer the search in the DFT code, 15 runs (109 atoms): 16 to 42 s each on one H100.", "r²SCAN+rVV10 points that settle a saddle, and its search for lower states, in the DFT code, 20 runs (109 atoms): 56 to 269 s each on one H100.", "r²SCAN+rVV10 points that settle a minimum, and its search for lower states, in the DFT code (109 atoms): 96 s on one H100.", "r²SCAN+rVV10 single point of a clean slab, with the search for lower states, in the DFT code (108 atoms): 150 s on 16 vCPUs (AMD EPYC).", "r²SCAN+rVV10 states of a free atom in the DFT code (1 atoms): 34 s on 8 vCPUs (AMD EPYC).", "r²SCAN+rVV10 single point of a clean slab, for its band edges, in the DFT code (108 atoms): 8 s on one H200.", "r²SCAN+rVV10 single points for the adatom's vibrations in the DFT code, 3 runs (109 atoms): 33 to 46 s each on one H100.", "rev-vdW-DF2 relaxation of a clean slab, 2 runs (108 atoms): 67 to 206 s each on 16 vCPUs (AMD EPYC).", "rev-vdW-DF2 single point of a clean slab, with the search for lower states, in the DFT code (108 atoms): 173 s on 16 vCPUs (AMD EPYC).", "rev-vdW-DF2 states of a free atom in the DFT code (1 atoms): 24 s on 8 vCPUs (AMD EPYC).", "rev-vdW-DF2 points that settle a saddle, and its search for lower states, in the DFT code, 5 runs (109 atoms): 60 to 176 s each on one H100.", "rev-vdW-DF2 points that settle a minimum, and its search for lower states, in the DFT code, 4 runs (109 atoms): 52 to 104 s each on one H100.", "rev-vdW-DF2 single points that steer the search in the DFT code, 22 runs (109 atoms): 18 to 30 s each on one H100.", "PBEsol relaxation of a clean slab, 2 runs (108 atoms): 64 to 181 s each on 16 vCPUs (AMD EPYC).", "PBEsol single point of a clean slab, with the search for lower states, in the DFT code (108 atoms): 227 s on 16 vCPUs (Intel Xeon).", "PBEsol states of a free atom in the DFT code (1 atoms): 13 s on 8 vCPUs (AMD EPYC).", "PBEsol points that settle a saddle, and its search for lower states, in the DFT code, 2 runs (109 atoms): 73 to 80 s each on one H100.", "PBEsol points that settle a minimum, and its search for lower states, in the DFT code, 2 runs (109 atoms): 66 to 68 s each on one H100.", "HSE06+D3(BJ) single point of a clean slab, with the search for lower states, in the DFT code (108 atoms): 49 s on one H200.", "HSE06+D3(BJ) states of a free atom in the DFT code (1 atoms): 25 s on 8 vCPUs (AMD EPYC).", "HSE06+D3(BJ) single point of a clean slab, for its band edges, in the DFT code (108 atoms): 12 s on one H200.", "HSE06+D3(BJ) single points, with the search for lower states, in the DFT code (109 atoms): 179 s on one H100."]}